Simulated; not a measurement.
{"step": "Si(CH3)3(OCH(CH2N(CH3)2)(CH3))* → dmap* + Si(CH3)3*", "abbreviations": {"dmap": "1-dimethylamino-2-propoxide, C5H12NO"}, "face": "Cu(111)", "about": "Part of a network of reactions for the thermal atomic layer deposition of Cu on itself. The slab was cut from the crystal at rev-vdW-DF2's lattice (a = 3.608 Å), and is 6.2 Å thick, with its lowest 50% of atoms held. In rev-vdW-DF2's tests of this slab with Cl, CO and an adatom, a finer k-mesh than the energies' moved an energy of adsorption by up to 0.02 eV (1.4%), a wider cell (where the site was the same) by 0.03 eV (2.2%), and more held layers by 0.04 eV (3.0%), where the percentages are of those energies' mean size.", "method": "Plane-wave PAW DFT in our DFT code. rev-vdW-DF2 made the structures and vibrations, from starts that learned potentials proposed, and r²SCAN+rVV10, optB88-vdW and RPBE are single points on those structures. optB88-vdW is close kin to rev-vdW-DF2, so their agreement shows little, and RPBE has no dispersion, so it binds large fragments too weakly. A star marks what is adsorbed. Each fragment is alone in its cell on a clean face, where a film that grows is crowded and rough. Energies are electronic, with no zero-point energy unless they say so. The slab is Cu100, with its lowest 50 atoms held, in a cell of 1.41 nm² by 25 Å, with a dipole correction. Its k-mesh is 2×2 shifted for structures and 3×3 shifted for energies, which are extrapolated from a Gaussian smearing of 0.2 eV. Each energy had a search for lower electronic states. rev-vdW-DF2's also tested for a magnet, and the other methods have spin only where it found one. Wavenumbers are with the slab held still, so by the reduced mass the stretch of a bond to one of its atoms is too low, by up to about half where that atom is much the lighter. Reactants and products are each at their lowest found, and apart, from runs that aren't among those timed here. For a metal complex that any cycle doses, a whole silane, H2, O2, O3 and N2O, that is only among the forms in which it lands from the gas. Free molecules and solids were relaxed in rev-vdW-DF2 too, in cells and meshes of their own, and each method has one cutoff for them and the slab. Atoms count as bonded within 1.22 times the sum of their covalent radii plus 0.1 Å, and hollows of different stacking aren't told apart.", "search": "The learned potential PET-MAD began 18 scans and 40 guesses with the bonds half made, and refined the lowest, which it also tried at 24 other places. Another learned potential climbed from 32 copies of the lowest tops. DFT tried 3 of the lowest paths, and a lower one may exist. Moves between sites and conformers are taken to be faster than the step. One calculator jumped between all these structures, which is the likely cause of any warning on its trajectory's energy.", "known_errors": ["Against 15 barriers of small molecules on Ru, Rh, Ir and NiAl, derived from measurements (three are those of functionals that match molecular beams, one of them RPBE), the mean absolute error was 0.41 eV (46% of the mean size) in rev-vdW-DF2, 0.50 (55%) in r²SCAN+rVV10, 0.35 (39%) in optB88-vdW and 0.16 (18%) in RPBE. On average rev-vdW-DF2 put the 7 from the gas 0.56 eV (77%) too low, the 5 splittings on the surface 0.29 eV (31%) too low and the 3 recombinations 0.28 eV (22%) too high. In rev-vdW-DF2, 29 differences between them of over 0.2 eV (0.87 on average) were 58% off, and 86% had the right sign. So rev-vdW-DF2 missed our pass mark (0.2 eV and 25%, with differences under 50% off and 85% right in sign). RPBE met it. Trends between faces are barely tested. No measured case had a halogen, a precursor or a large ligand, or was on Mo or a silicide.", "A random 162 steps were searched again on PET-MAD alone, about three times as hard and from another seed. In rev-vdW-DF2 its top was over 0.1 eV lower (about 14% of a typical barrier) in 24, and that much higher in 11. Only 10 of the lower ones were converged saddles that lead to the products, and those were at most 0.5 eV lower.", "As a test of the program alone, VASP made r²SCAN+rVV10 single points on the same structures for 1099 steps of smaller fragments without spin. Its barriers differed from our DFT code's by a mean 0.004 eV (0.6% of their mean size), and by at most 0.03."], "outcome": "The top is a saddle that was converged on DFT's forces, with a negative curvature along its mode. DFT relaxations from its two sides gave the structures before and after it. Those could stop at 0.05 eV/Å, so either may be a shelf and no true minimum.", "top_above_the_reactants_eV": {"rev-vdW-DF2": 1.61, "r²SCAN+rVV10": 1.5, "optB88-vdW": 1.67, "RPBE": 2.49, "range": "0.99 eV, 54% of their mean size (0.17 eV without RPBE)"}, "top_above_the_free_molecule_eV": {"rev-vdW-DF2": 0.67, "r²SCAN+rVV10": 0.25, "optB88-vdW": 0.52, "RPBE": 3.08, "range": "2.83 eV, 250% of their mean size (0.42 eV without RPBE)", "signs": "agree"}, "reaction_energy_eV": {"rev-vdW-DF2": 0.35, "r²SCAN+rVV10": 0.01, "optB88-vdW": 0.46, "RPBE": 0.99, "range": "0.98 eV, 217% of their mean size (0.45 eV without RPBE)", "signs": "too near zero to tell"}, "rates": {"about": "By transition-state theory, at kT/h over the highest in free energy of the top and the two sides, with no tunnelling, diffusion or count of equivalent paths. Where two fragments meet, a constant is per site, and is to be multiplied by both coverages. The adsorbate's atoms vibrate harmonically on a rigid slab, with imaginary modes and those under 50 cm⁻¹ raised to that, which understates the entropy of what is loosely bound.", "°C": [200, 300, 400], "forward": {"rev-vdW-DF2_zero_point_change_to_the_top_eV": -0.05, "rev-vdW-DF2_prefactor_over_the_top_at_300_°C_per_s": "1.6e+11", "log10_rate_constant_per_s": {"rev-vdW-DF2": [-5.5, -2.6, -0.5], "r²SCAN+rVV10": [-4.2, -1.5, 0.4], "optB88-vdW": [-6.1, -3.1, -1.0], "RPBE": [-14.8, -10.3, -7.1], "range": [10.6, 8.8, 7.5], "range_without_RPBE": [1.9, 1.6, 1.4]}}, "backward": {"rev-vdW-DF2_zero_point_change_to_the_top_eV": -0.01, "rev-vdW-DF2_prefactor_over_the_top_at_300_°C_per_s": "2.8e+11", "log10_rate_constant_per_s": {"rev-vdW-DF2": [-1.9, 0.4, 2.0], "r²SCAN+rVV10": [-4.3, -1.6, 0.4], "optB88-vdW": [-1.4, 0.8, 2.4], "RPBE": [-4.4, -1.6, 0.3], "range": [3.0, 2.4, 2.1], "range_without_RPBE": [2.9, 2.4, 2.0]}}, "from_the_gas": {"about": "Of an ideal gas that is trapped at every collision, and then either leaves or takes this step, on 15 sites a nm².", "collisions_per_site_and_s_at_10_Pa": [6100.0, 5500.0, 5100.0], "log10_chance_per_collision": {"rev-vdW-DF2": [-14.8, -13.4, -12.5], "r²SCAN+rVV10": [-10.3, -9.7, -9.3], "optB88-vdW": [-13.1, -12.1, -11.3], "RPBE": [-40.4, -34.6, -30.5], "range": [30.1, 24.9, 21.2], "range_without_RPBE": [4.5, 3.7, 3.2]}}}, "in_rev-vdW-DF2": {"apart": {"Si(CH3)3(OCH(CH2N(CH3)2)(CH3))*": "N to 1 Cu", "dmap*": "O to 3 Cu; N to 1 Cu", "Si(CH3)3*": "Si to 3 Cu"}, "along_the_path": {"before": {"eV_against_the_top_on_the_structures_mesh": -1.62, "parting_O19–Si20_Å": 1.67, "bonded": "N to 1 Cu"}, "top": {"eV_against_the_top_on_the_structures_mesh": 0.0, "parting_O19–Si20_Å": 2.15, "bonded": "N to 1 Cu; O to 1 Cu; Si to 1 Cu"}, "after": {"eV_against_the_top_on_the_structures_mesh": -1.21, "parting_O19–Si20_Å": 5.17, "bonded": "N to 1 Cu; O to 3 Cu; Si to 2 Cu"}}, "at_the_top": {"bonds_to_the_slab_Å": {"N10–Cu(s)": [2.21], "O19–Cu(s)": [1.99], "Si20–Cu(s)": [2.54]}, "own_bonds_Å": {"C1–C5": 1.53, "C5–C7": 1.54, "C7–N10": 1.49, "N10–C11": 1.48, "N10–C15": 1.48, "C5–O19": 1.43, "O19–Si20": 2.15, "Si20–C21": 1.96, "Si20–C25": 1.9, "Si20–C29": 1.91}, "bader_charge_e": -0.3, "bader_charges_e": {"C1": 0.0, "C5": 0.52, "C7": 0.28, "N10": -0.93, "C11": 0.29, "C15": 0.29, "O19": -1.13, "Si20": 2.31, "C21": -0.61, "C25": -0.66, "C29": -0.68}, "work_function_eV": {"clean": 5.04, "with_it": 4.14}, "d_band_centre_of_the_bonded_atoms_when_clean_eV": -2.45, "largest_move_of_a_slab_atom_Å": 0.21, "wavenumbers_cm-1": "130i 33 56 66 75 86 117 122 145 151 163 168 194 204 213 235 240 252 278 295 321 327 339 345 370 373 434 465 495 543 567 593 660 665 684 739 785 801 813 824 829 881 908 986 1007 1018 1063 1076 1109 1150 1162 1171 1220 1225 1233 1264 1284 1328 1340 1356 1359 1377 1382 1397 1401 1404 1405 1409 1415 1417 1421 1432 1437 1446 1455 2830 2831 2866 2868 2874 2878 2900 2902 2921 2933 2936 2948 2973 2981 2984 2991 2995 3011 3056 3062 3078", "structure_Å": "C1 0.00 0.00 3.31; H2 0.44 -0.34 2.35; H3 -0.66 -0.79 3.69; H4 0.83 0.12 4.03; C5 -0.73 1.33 3.11; H6 -1.26 1.58 4.05; C7 0.39 2.38 2.92; H8 0.86 2.49 3.91; H9 1.16 1.97 2.24; N10 0.06 3.74 2.41; C11 -1.18 4.28 3.01; H12 -1.31 5.32 2.69; H13 -2.04 3.69 2.67; H14 -1.12 4.25 4.12; C15 1.17 4.62 2.80; H16 1.24 4.70 3.91; H17 1.02 5.63 2.39; H18 2.13 4.22 2.42; O19 -1.71 1.30 2.08; Si20 -3.74 0.77 2.55; C21 -5.67 0.41 2.64; H22 -5.98 -0.48 2.07; H23 -5.88 0.20 3.71; H24 -6.30 1.26 2.34; C25 -3.84 2.20 3.81; H26 -4.51 1.86 4.62; H27 -4.33 3.07 3.33; H28 -2.91 2.54 4.27; C29 -3.18 -0.90 3.27; H30 -4.04 -1.58 3.32; H31 -2.40 -1.40 2.68; H32 -2.80 -0.76 4.30; Cu(s) -0.06 3.70 0.20; Cu(s) -1.33 1.43 0.13; Cu(s) -3.93 1.43 0.10"}}, "notes": ["Si(CH3)3(OCH(CH2N(CH3)2)(CH3))* is taken as it lands from the gas, with no full bond from its Si to the slab. A form with one may be much lower, and may be the one in which it lands on another face.", "Whatever has over nine atoms other than H is in a wider cell than the rest. Each energy is taken against its own cell's clean slab.", "In RPBE the reactant lies above the free molecule at this structure, so that method's rates here mean little."], "run_times": ["a search for a fragment's poses with the learned potential PET-MAD (132 atoms): 1,393 s on 16 vCPUs (AMD EPYC).", "a search for a step's saddles with the learned potential PET-MAD (132 atoms): 3,854 s on 16 vCPUs (AMD EPYC).", "rev-vdW-DF2 search for a saddle and its ends in our DFT code, with the learned potential PET-MAD choosing the steps, 2 runs (132 atoms): 2,069 to 2,956 s each on 16 vCPUs (AMD EPYC, Intel Xeon).", "rev-vdW-DF2 relaxation of a slab in our DFT code (100 atoms): 52 s on 16 vCPUs (AMD EPYC).", "rev-vdW-DF2 single point on a slab in our DFT code, with a search for lower electronic states, 3 runs (100 to 132 atoms): 39 to 812 s each on 16 vCPUs (AMD EPYC, Intel Xeon).", "r²SCAN+rVV10 single point on a slab in our DFT code, with a search for lower electronic states, 2 runs (100 to 132 atoms): 264 to 885 s each on 16 vCPUs (AMD EPYC, Intel Xeon).", "optB88-vdW single point on a slab in our DFT code, with a search for lower electronic states, 2 runs (100 to 132 atoms): 128 to 194 s each on 16 vCPUs (Intel Xeon).", "RPBE single point on a slab in our DFT code, with a search for lower electronic states, 2 runs (100 to 132 atoms): 100 to 118 s each on 16 vCPUs (AMD EPYC, Intel Xeon).", "searches for saddles and their ends with a learned potential, and not DFT (132 atoms): 26 s on one shared H100.", "rev-vdW-DF2 force constants of an adsorbate by finite differences in our DFT code, 6 runs (132 atoms): 1,270 to 2,163 s each on 16 vCPUs (AMD EPYC, Intel Xeon)."]}